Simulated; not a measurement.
{"property": "hyperfine couplings of a paramagnetic defect, as ESR and ENDOR would see them", "host": "α-quartz SiO₂", "formula": "SiO2", "defect": "P on a site of Si next to an interstitial O", "symbol": "P_Si–O_i", "charge": 0, "spin_S": "1/2", "method": "Every coupling is calculated by DFT, and not measured, in the plane-wave PAW program VASP 6.6.1 (a patched build), with the tensors as in Szász, Hornos, Marsman and Gali (Phys. Rev. B 88, 075202). Each is under its method's name: the screened hybrid HSE06; DD-PBE0, an unscreened hybrid with a share of 1/ε∞ = 0.417 of exact exchange (with ε∞ from r²SCAN in our DFT code); the meta-GGA r²SCAN; or the GGA PBEsol. With less exact exchange a trapped carrier tends to spread further. The cell has 144 sites, on r²SCAN's lattice from our DFT code, with the Γ point alone, a cutoff of 400 eV and the PAW files O, P_GW and Si_GW. The starting structure and the spin came from an earlier search over sites, shapes and spins, in r²SCAN and HSE06 in our DFT code. HSE06 relaxed it at that spin, aiming at forces under 0.05 eV/Å. Each method was then made self-consistent at that one structure and spin, from HSE06's orbitals. The contact term includes VASP's perturbative term for the core's polarisation at O, which VASP finds with a GGA's potential in every method. It leaves out the frozen core's polarisation at P and Si. The calculation is scalar-relativistic, with no spin–orbit coupling, and so has no g shift and no orbital term. It has no vibrations either. Nuclear spins, moments and abundances are from EasySpin's table, after Stone (IAEA INDC(NDS)-0658 and 0650).", "lab_check": "For nuclei other than transition-metal guests' own, the method passed its check against 73 measured couplings of 45 centres: HSE06's median error in a coupling's size was 7%, with 65 within 30%. DD-PBE0's was 7%, r²SCAN's 10% and PBEsol's 19%. HSE06's median error in 16 measured quadrupole couplings' sizes was 8%, and 58 of 71 centres had the point group of their source's model. Signs weren't checked, and many of the measured values were read from abstracts or from others' tables. Another 8 measured centres have no finished calculation.", "known_error": "In tests in HSE06 on a few centres, the largest coupling of the atom with the most spin changed by up to 7% in a cell twice as large (5 centres, in SiC, AlN, Si₃N₄ and HfO₂), by up to 3% with a higher cutoff and finer grids (9 centres), and by under 1% when relaxed further (10). In the first two of those tests, weaker couplings changed by up to 11% and 6%. All of those were at the Γ point. For five more centres in smaller cells of InGaZnO₄, In₂O₃ and ZnO, three of them at a mean-value point, the higher cutoff and finer grids changed none by over 4%. In narrower gaps the spin reaches further, and the errors are larger: for Se⁺ in Si, in PBEsol, 512 sites on a mesh changed the nearest Si's coupling by about 20%, and a weaker one by over a factor of two. Each PAW file was tested on a few small radicals or free ions, against all-electron X2C in PySCF in the same functional, with the coupling's operator by our own code. Each isotope below has VASP's error in a for the worst test with s-like spin, and for the worst with pure p or d spin, whose a comes from polarisation alone, where there was such a test. Those errors are percentages of the all-electron HSE06 value, and a positive one lies on the side away from zero. With p or d spin, much of r²SCAN's and PBEsol's difference from HSE06 in a is this error in the core's treatment, so b and the atoms' spins compare the functionals more fairly. The field gradients weren't tested in that way. Quadrupole couplings of B, Zn, Ga, Ge and In may be somewhat off. Searching 61 defects again, with three times the random moves, found a lower state at 7 of their 183 stable charges (4%).", "definitions": "Couplings are for H = S·A·I, with the state's whole spin S, and include the sign of the isotope's magnetic moment. The isotropic part a is the contact term. The axial part b is half of the dipolar principal value of largest size, so an axial tensor has a + 2b along its axis and a − b across it. At g = 2, 28.0 MHz splits a line by 1 mT. Vzz is the electric field gradient's principal value of largest size, and η is |Vxx − Vyy|/|Vzz|. In the methods other than HSE06, b and Vzz are from the principal values whose axes lie nearest to HSE06's. An atom's spin is the net spin, in electrons, of all the space that is nearer to it than to any other atom, so a vacancy's is shared among its neighbours. The parts by angular momentum are those within its PAW sphere, which misses much of a diffuse orbital and can take in some of a neighbour's. Places are in Å from the defect's middle. They and the axes are in the Cartesian frame of the primitive cell below. A small v is a vacancy.", "structure_in_HSE06": {"in_words": "One O lies between the sites, with 1 P at 1.57 Å and 2 O at 2.14 to 2.16 Å. One P lies on a 4-fold site of Si, with 5 O at 1.57 to 1.65 Å. Those two atoms are 1.57 Å apart.", "atoms_as_element_x_y_z_spin": ["O 0.41 0.67 0.02 0.80", "P -0.41 -0.67 -0.02 -0.02", "O -1.38 -1.17 1.13 0.00", "O -0.36 -1.73 -1.19 0.00", "O -1.56 0.25 -0.75 0.11", "O 0.93 -1.28 0.73 0.11"]}, "spin_on_all_atoms_by_element": {"HSE06": {"O": 1.02, "P": -0.02, "Si": 0.0}, "DD-PBE0": {"O": 1.03, "P": -0.02, "Si": 0.0}, "r²SCAN": {"O": 1.02, "P": -0.02, "Si": 0.0}, "PBEsol": {"O": 1.02, "P": -0.02, "Si": 0.0}}, "isotopes": {"¹⁷O": {"I": "5/2", "γ/2π_MHz/T": -5.774, "Q_barn": -0.0256, "natural_abundance_percent": 0.038, "tests_on_radicals": {"with s-like spin": {"all_electron_a_in_HSE06_MHz": -275, "VASP's_error_percent": {"HSE06": 3, "r²SCAN": 15, "PBEsol": 6}}, "with pure p spin": {"all_electron_a_in_HSE06_MHz": -58.8, "VASP's_error_percent": {"HSE06": 5, "r²SCAN": 69, "PBEsol": 19}}, "VASP's_error_in_b_in_HSE06_percent": 2}}, "³¹P": {"I": "1/2", "γ/2π_MHz/T": 17.251, "natural_abundance_percent": 100.0, "tests_on_radicals": {"with s-like spin": {"all_electron_a_in_HSE06_MHz": 1159, "VASP's_error_percent": {"HSE06": 2, "r²SCAN": -4, "PBEsol": 3}}, "with pure p spin": {"all_electron_a_in_HSE06_MHz": 131, "VASP's_error_percent": {"HSE06": 14, "r²SCAN": -21, "PBEsol": 31}}, "VASP's_error_in_b_in_HSE06_percent": -1}}, "²⁹Si": {"I": "1/2", "γ/2π_MHz/T": -8.465, "natural_abundance_percent": 4.6832, "tests_on_radicals": {"with s-like spin": {"all_electron_a_in_HSE06_MHz": -416, "VASP's_error_percent": {"HSE06": 1, "r²SCAN": -5, "PBEsol": 2}}, "with pure p spin": {"all_electron_a_in_HSE06_MHz": -145, "VASP's_error_percent": {"HSE06": 3, "r²SCAN": -15, "PBEsol": 8}}, "VASP's_error_in_b_in_HSE06_percent": -1}}}, "about_the_shells": "No symmetry was imposed on the runs. The approximate point group has those of the crystal's operations that keep the nearby atoms within 0.07 Å (0.2 Å in a flexible network, if its bonds match), and the main spins and their couplings within 15%, in HSE06 or on a mesh if one was run. Spins and tensors are averaged over it, since the supercell and its k-point often have less symmetry than the defect. Where they split like nuclei by more than that, the group found is too low. A shell is the nuclei of one element that lie about as far from the defect's middle and whose principal values match within about 5% of the largest, by symmetry or by chance. Its values are their mean, and its place, neighbours and axis are those of one of them. Only the defect's own atoms, those with the most spin and the most strongly coupled are given, and none that lies nearly as close to the defect's image in the next cell. The values are for one frozen structure, whose spin can be gathered on fewer atoms than ESR finds. A real centre that hops or tunnels between like distortions shows their average, and one on another of the host's sites may differ.", "approximate_point_group": "C2", "shells": [{"nucleus": "¹⁷O", "count": 1, "role": "the defect's own and the one with the most spin in HSE06", "place_Å": "0.41 0.67 0.02", "neighbours": "1 P at 1.57 Å", "spin_on_each_atom": {"HSE06": 0.796, "DD-PBE0": 0.846, "r²SCAN": 0.759, "PBEsol": 0.69}, "spin_in_its_sphere_in_HSE06": {"s": 0.01, "p": 0.668}, "isotropic_a_MHz": {"HSE06": -38.8, "DD-PBE0": -52.2, "r²SCAN": -84.7}, "core's_part_of_a_in_HSE06_MHz": 109, "axial_b_MHz": {"HSE06": -128, "DD-PBE0": -135, "r²SCAN": -123, "PBEsol": -109}, "principal_values_in_HSE06_MHz": [-294, 90.7, 87.4], "axis_of_b_in_HSE06": "0.77 -0.45 0.45", "quadrupole_coupling_eQVzz/h_MHz": {"HSE06": -10.5, "DD-PBE0": -11.5, "r²SCAN": -9.59, "PBEsol": -7.92}, "η_in_HSE06": 0.79}, {"nucleus": "³¹P", "count": 1, "role": "the defect's own", "place_Å": "-0.41 -0.67 -0.02", "from_the_nearest_atom_with_the_most_spin_Å": 1.57, "neighbours": "5 O at 1.57 to 1.65 Å", "spin_on_each_atom": {"HSE06": -0.023, "DD-PBE0": -0.024, "r²SCAN": -0.023, "PBEsol": -0.019}, "spin_in_its_sphere_in_HSE06": {"s": -0.006, "p": -0.015, "d": -0.01}, "isotropic_a_MHz": {"HSE06": -109, "DD-PBE0": -119, "r²SCAN": -101, "PBEsol": -104}, "axial_b_MHz": {"HSE06": -1.38, "DD-PBE0": -0.81, "r²SCAN": -1.37, "PBEsol": -2.29}, "principal_values_in_HSE06_MHz": [-112, -108, -107], "axis_of_b_in_HSE06": "-0.35 0.20 0.92"}, {"nucleus": "¹⁷O", "count": 2, "place_Å": "0.93 -1.28 0.73", "from_the_nearest_atom_with_the_most_spin_Å": 2.14, "neighbours": "1 Si at 1.61 Å and 1 P at 1.65 Å", "spin_on_each_atom": {"HSE06": 0.113, "DD-PBE0": 0.092, "r²SCAN": 0.129, "PBEsol": 0.153}, "spin_in_its_sphere_in_HSE06": {"s": 0.003, "p": 0.102}, "isotropic_a_MHz": {"HSE06": -19.7, "DD-PBE0": -24.6, "r²SCAN": -24.0, "PBEsol": -12.1}, "core's_part_of_a_in_HSE06_MHz": 17.5, "axial_b_MHz": {"HSE06": -21.6, "DD-PBE0": -18.4, "r²SCAN": -24.2, "PBEsol": -26.7}, "principal_values_in_HSE06_MHz": [-63.0, 1.93, 1.85], "axis_of_b_in_HSE06": "0.05 0.97 -0.25", "quadrupole_coupling_eQVzz/h_MHz": {"HSE06": -6.78, "DD-PBE0": -7.09, "r²SCAN": -6.45, "PBEsol": -6.06}, "η_in_HSE06": 0.33}, {"nucleus": "²⁹Si", "count": 2, "place_Å": "-2.08 1.23 -1.91", "from_the_nearest_atom_with_the_most_spin_Å": 3.2, "neighbours": "4 O at 1.61 to 1.62 Å", "spin_on_each_atom": {"HSE06": -0.001, "DD-PBE0": -0.001, "r²SCAN": -0.001, "PBEsol": 0.001}, "spin_in_its_sphere_in_HSE06": {"s": -0.001, "p": -0.001, "d": 0.001}, "isotropic_a_MHz": {"HSE06": 4.78, "DD-PBE0": 4.73, "r²SCAN": 5.44, "PBEsol": 4.96}, "axial_b_MHz": {"HSE06": -0.45, "DD-PBE0": -0.42, "r²SCAN": -0.47, "PBEsol": -0.54}, "principal_values_in_HSE06_MHz": [5.53, 4.94, 3.88], "axis_of_b_in_HSE06": "0.77 -0.15 0.61"}, {"nucleus": "²⁹Si", "count": 2, "place_Å": "3.05 1.30 -1.80", "from_the_nearest_atom_with_the_most_spin_Å": 3.26, "neighbours": "4 O at 1.61 to 1.62 Å", "spin_on_each_atom": {"HSE06": 0.0, "DD-PBE0": 0.0, "r²SCAN": 0.0, "PBEsol": 0.0}, "isotropic_a_MHz": {"HSE06": -0.03, "DD-PBE0": -0.01, "r²SCAN": -0.03, "PBEsol": -0.01}, "axial_b_MHz": {"HSE06": -0.37, "DD-PBE0": -0.38, "r²SCAN": -0.35, "PBEsol": -0.33}, "principal_values_in_HSE06_MHz": [-0.76, 0.35, 0.33], "axis_of_b_in_HSE06": "0.80 0.22 -0.56"}, {"nucleus": "²⁹Si", "count": 1, "place_Å": "2.07 3.63 -0.04", "from_the_nearest_atom_with_the_most_spin_Å": 3.39, "neighbours": "4 O at 1.61 Å", "spin_on_each_atom": {"HSE06": 0.0, "DD-PBE0": 0.0, "r²SCAN": 0.0, "PBEsol": 0.0}, "isotropic_a_MHz": {"HSE06": 0.01, "DD-PBE0": 0.02, "r²SCAN": 0.03, "PBEsol": 0.02}, "axial_b_MHz": {"HSE06": -0.33, "DD-PBE0": -0.34, "r²SCAN": -0.32, "PBEsol": -0.3}, "principal_values_in_HSE06_MHz": [-0.65, 0.35, 0.32], "axis_of_b_in_HSE06": "0.50 0.87 0.00"}, {"nucleus": "²⁹Si", "count": 2, "place_Å": "0.56 -2.92 -1.82", "from_the_nearest_atom_with_the_most_spin_Å": 4.04, "neighbours": "4 O at 1.60 to 1.64 Å", "spin_on_each_atom": {"HSE06": 0.0, "DD-PBE0": 0.0, "r²SCAN": 0.0, "PBEsol": 0.0}, "isotropic_a_MHz": {"HSE06": 0.28, "DD-PBE0": 0.27, "r²SCAN": 0.32, "PBEsol": 0.28}, "axial_b_MHz": {"HSE06": -0.23, "DD-PBE0": -0.23, "r²SCAN": -0.23, "PBEsol": -0.24}, "principal_values_in_HSE06_MHz": [0.56, 0.45, -0.18], "axis_of_b_in_HSE06": "-0.02 0.84 0.54"}], "agreement_between_methods": {"about": "Each is against HSE06. The overlap is 1 − Σ|s − s′|/Σ(|s| + |s′|) over all atoms, and is 1 where their spins are the same. The counts and the mean are over the shells above that have a principal value of 5 MHz or more in HSE06, and the mean is of the changes' sizes, in the principal value whose axis lies nearest to that of HSE06's largest.", "DD-PBE0": {"overlap_of_the_atoms'_spins": 0.95, "shells_with_the_same_sign_of_a": "4 of 4", "same_strongest_shell": true, "mean_change_in_the_largest_principal_value_percent": 6}, "r²SCAN": {"overlap_of_the_atoms'_spins": 0.96, "shells_with_the_same_sign_of_a": "4 of 4", "same_strongest_shell": true, "mean_change_in_the_largest_principal_value_percent": 12}, "PBEsol": {"overlap_of_the_atoms'_spins": 0.9, "shells_with_the_same_sign_of_a": "4 of 4", "same_strongest_shell": true, "mean_change_in_the_largest_principal_value_percent": 8}}, "host_crystal": {"space_group": "P3_221", "primitive_cell_Å": ["4.9192 0.0000 0.0000", "-2.4596 4.2602 0.0000", "0.0000 0.0000 5.4160"], "supercell_matrix": [[-2, 1, 0], [-2, -3, 0], [2, 1, 2]], "nearest_image_Å": 13}, "run_times": ["a rough start in PBEsol or PBEsol+U, an HSE06 relaxation, and the couplings in HSE06 and then in the three other methods, in VASP (145 atoms): 4,465 s on 16 vCPUs (AMD EPYC)."]}